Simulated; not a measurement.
{"formula": "SrCo2Br6", "space_group": "C2/c", "property": "relaxed structure and formation energy", "method": {"name": "r²SCAN+U+rVV10 (U = 2.3 eV on Co)", "program": "dft", "known_error": "On oxides and halides with a U in our tests, it missed measured formation enthalpies by 0.03 eV per atom and volumes by 2% on average. Its competing phases and elements may have used any of our builds. Put on one zero, their energies agreed within 0.13 meV per atom in nine of ten, but about one magnetic run in fifty ended in another state."}, "notes": ["A learned potential took the relaxation's first steps, and DFT finished it. No distortion of lower symmetry was looked for, except any that an order of spins or orbitals brings, so the crystal may be unstable against one.", "The hull is built from a list of measured and predicted phases of these elements, in the same method. Most of those were relaxed by a learned potential and then loosely by DFT, which in a few left the potential's cell as it was.", "The energies of the metals with a U, and of O₂, F₂ and Cl₂, each have a shift that is fitted to measured formation enthalpies.", "A label such as Br1 counts that element's sites, in the structure's order.", "Our list of phases has no other structure of this formula, so none was compared.", "In our tests on five chlorides and bromides, the gap in r²SCAN with a U was up to 1.5 eV too narrow.", "r²SCAN+U+rVV10 can choose the wrong magnetic order, or give one to a crystal that really has none."], "caution": "Some of these results are doubtful; see the notes after them.", "structure": {"cell": {"a": 13.985, "b": 11.54, "c": 7.215, "beta": 109.73}, "sites": [["Sr", "4e", 0, 0.1593, 0.25], ["Co", "8f", 0.1953, 0.4329, 0.2288], ["Br", "8f", 0.1217, 0.0576, 0.6554], ["Br", "8f", 0.1232, 0.2716, 0.0264], ["Br", "8f", 0.1385, 0.3975, 0.5117]], "relaxed_in": "r²SCAN+U+rVV10 (U = 2.3 eV on Co)", "before_relaxation": {"source": "a calculated one from the Alexandria database", "space_group": "C2/c", "cell": {"a": 13.946, "b": 12.898, "c": 7.217, "beta": 103.67}, "sites": [["Sr", "4e", 0, 0.1249, 0.25], ["Co", "8f", 0.2008, 0.4271, 0.2729], ["Br", "8f", 0.1195, 0.0736, 0.6572], ["Br", "8f", 0.1375, 0.2706, 0.1157], ["Br", "8f", 0.1423, 0.4313, 0.5618]]}}, "values": {"formation_energy_eV_per_atom": -1.184, "energy_above_hull_meV_per_atom": 77, "band_gap_eV": 2.85, "gap_is_direct": false, "least_direct_gap_eV": 2.87, "density_g_per_cm3": 4.15, "volume_Å3_per_atom": 30.45, "magnetic_order": "antiferromagnetic", "kind_of_order_is_decided_in_this_method": true, "net_moment_μB_per_formula_unit": 0.0, "dimensions_of_bonding": 3, "is_polar": false, "nearest_neighbours_Å": {"Co–Br": 2.37, "Sr–Br": 3.02}, "neighbours": {"Sr": "8 Br at 3.02 to 3.52 Å", "Co": "4 Br (1 at 2.37, 1 at 2.41 and 2 at 2.46 Å) [CoBr₄ tetrahedron, angles 101 to 122°]", "Br1": "1 Co at 2.41 Å and 2 Sr at 3.08 and 3.23 Å", "Br2": "1 Co at 2.37 Å and 1 Sr at 3.02 Å", "Br3": "2 Co at 2.46 Å (106° apart) and 1 Sr at 3.52 Å"}, "shortest_distances_of_other_pairs_Å": {"Co–Co": 3.93}, "lowest_mixture_of_other_formulas": [{"formula": "CoBr2", "space_group": "P-3m1", "share_of_atoms": 0.667, "formation_energy_eV_per_atom": -0.679, "structure_is_from": "the Materials Project"}, {"formula": "SrBr2", "space_group": "P4/n", "share_of_atoms": 0.333, "formation_energy_eV_per_atom": -2.424, "structure_is_from": "the Materials Project"}], "energy_above_that_mixture_meV_per_atom": 77}, "notes_on_the_results": {"notes": ["The crystal's relaxation moved far from the starting structure.", "Through its 8 Br, Sr shares edges with 2 Sr and 2 Co, and corners with 6 Co. Through its 4 Br, Co shares an edge with 1 Sr, and corners with 3 Sr and 2 Co (Co–Br–Co 106°).", "The formation energy is relative to fcc Sr (ferromagnetic in r²SCAN+rVV10, unlike the real metal; the moments lower that metal by about 8 meV per Sr atom), Co's fitted energy and solid Br₂.", "Occupations of the d shells' natural orbitals, out of 1 for each spin, with U = 2.3 eV on Co: Co, majority 1.00 × 5 and minority 0.99 × 2, 0.14, 0.11, 0.09.", "The electrons with a U may settle in several states, and this is the lowest that a search found in this cell.", "The band gap is indirect, from the zone-boundary point k = (1, 0, −0.5) to a point near k = (0.39, 0.06, 0.39). The least direct gap lies at a point near k = (0.78, 0, 0.33). Here k is in the reciprocal axes of the conventional cell."]}, "run_times": {"relaxation_and_ground_state": ["The learned potential PET-OMat, first guess at the structure, which DFT may not use (18 atoms): 9 s on 4 vCPUs (AMD EPYC).", "r²SCAN+U+rVV10 single point, 18 runs (spin-polarised): from 11 s (18 atoms, 24 k-points) to 40 s (18 atoms, 75 k-points) on 16 vCPUs (Intel Xeon), summing to 6.3 min.", "r²SCAN+U+rVV10 single point, 7 runs (18 atoms, light settings): from 12 s (12 k-points) to 27 s (12 k-points, spin-polarised) on 4 vCPUs, summing to 2.2 min.", "r²SCAN+U+rVV10 search for the lowest filling of the orbitals, 2 runs (18 atoms, 9 k-points, spin-polarised, light settings): 67 s to 3.5 min each on 4 vCPUs (Intel Xeon).", "r²SCAN+U+rVV10 relaxation, 2 runs (18 atoms, 18 k-points, spin-polarised): 32 s (2 steps) and 35 s (9 steps) on 16 vCPUs (Intel Xeon).", "r²SCAN+U+rVV10 single point with band energies, 3 runs (18 atoms, 75 k-points, spin-polarised): from 47 s (bands at 17 k-points) to 82 s (bands at 57 k-points) on 16 vCPUs (Intel Xeon), summing to 3.3 min.", "Together these used 3.3 vCPU-hours."]}}